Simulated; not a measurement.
{"material": "amorphous AlN", "defect": "Fe in place of Al", "method": "These results are calculated by density functional theory, in the hybrid HSE06 unless a key names another functional. The film is modelled by 6 periodic cells, with no surface, which were chosen from 12 for a low energy and a wide gap. First the learned potential PET-MAD-S 1.6 quenched them from the melt at about 100 K/ps, with springs to keep hot anions from pairing. r²SCAN then aged each by keeping whichever of over 100 local disturbances lowered it, and r²SCAN+rVV10 relaxed it to zero stress. Plain r²SCAN then relaxed its atoms once more. Each site is a random Al atom of a cell. The film only relaxes about the defect, and isn't melted or annealed with it, so an impurity that was there during growth may be bonded otherwise. Our plane-wave PAW DFT code relaxed each charge at fixed volume and spin, first in r²SCAN (500 eV) from distorted starts and from the neighbouring charges' structures, and then in HSE06 (450 eV) from the best of those, and at some sites also from the bond that two holes make in the cell with nothing added, at the k-point (¼, ¼, ¼), with Γ too for the band edges. Spin–orbit coupling and zero-point motion are left out. Charged cells have Kumagai and Oba's correction, and vertical levels that of Gake et al., both in our own code, with the film's dielectric constants from perturbation theory in r²SCAN, at Γ in one to three of its cells. A carrier that is trapped away from the defect gets a point charge of its own, even in a neutral cell. Where such a neutral has one pair and no spin, the defect's point charge is shifted by the dipole of the ions' moves. With a distant carrier the correction is rough, and can be off by more than the error stated below.", "known_error": "In our tests, mostly on vacancies, H and main-group guests in oxides and nitrides, a site's thermodynamic level in HSE06 moved by 0.05 eV in VASP at the same structures (root mean square), by 0.2 in a cell four times as large, and by 0.2 with 60% more starts, which moved a mean of six sites by 0.1. Most hardly moved, and a few by 1 eV or more. Those starts moved HSE06's vertical levels by 0.4 eV, and formation energies in both HSE06 and r²SCAN by 0.2, apart from two sites in Si₃N₄. Where we compared them, HSE06's gaps of such cells lay from about 1.5 eV under measured ones (SiO₂ and AlN) to about 1 over (Nb₂O₅), so whether a level near an edge is in a real film's gap isn't settled.", "check_against_measurements": "We found no measured level of an identified defect in an amorphous nitride. In HSE06, eleven vertical levels in amorphous oxides were 0.9 eV from measured absorption, photoemission and detrapping energies (root mean square), which misses our bar of 0.6, though an absorption also has the attraction that these leave out. The error in a change was 1.2 eV, against 2.1 for predicting none. HSE06's thermodynamic levels in two silicate glasses failed against redox potentials in melts: under 80% of pairs were in order, and changes were worse than predicting none. A melt compensates each charge and these cells don't, and the errors follow the defect's charge, by about 1 eV for each unit.", "definitions": "A level is the Fermi level at which two relaxed charges are equal in energy, whatever barrier lies between them. A vertical level keeps the atoms of its first charge, and has no attraction between electron and hole. Each method's edges are its own highest filled and lowest empty levels of the same cell with nothing added. They can be tail states, and they and the film's own traps can lie on the miscoordinated atoms that a fast quench leaves. U is the level at which a charge gains an electron less that at which it loses one. It is given only at sites where every carrier is on or beside the defect, and the spin on the Fe changes in both steps with no bond between anions made or broken, so its mean needn't be the difference of the mean levels. A carrier counts as spread if under about half of it lies in a sphere of 15 atoms' volume. So small a cell can't hold a shallow, hydrogen-like state. A state with no unpaired electron is spin-restricted. Each method has its own state of each charge, which is the lowest that it found before any correction, except that one with a spread carrier has to be 0.7 eV lower to count, and one with a carrier trapped elsewhere 0.5 eV. Charges that weren't tried can be lower, as the film itself can trap further carriers. A bond is any contact within 0.45 Å of the covalent radii's sum that no third atom bridges at over 80°. But two cations, or two anions, that have two N or O neighbours in common count as bonded only if they share a filled orbital near the gap. Formation energies have the Fermi level at the method's own valence edge, and exchange atoms with bcc Fe and fcc Al. They leave out what the glass itself gained, where undoing the defect shows a gain. If the Fe held all the change, its formal valence would be the charge plus 3.", "charges_tried": ["+1", "0", "−1", "−2"], "sites": 6, "levels": [{"charges": "+1/0", "above_valence_edge_in_hse06_ev": {"mean": 0.62, "standard_deviation": 0.37, "sites": 6}, "below_conduction_edge_in_hse06_ev": {"mean": 2.9, "standard_deviation": 0.37, "sites": 6}, "above_valence_edge_by_site_in_hse06_ev": [0.73, 0.2, 0.13, 0.82, 1.04, 0.77], "above_valence_edge_where_all_carriers_are_on_or_beside_the_defect_in_hse06_ev": {"mean": 0.57, "standard_deviation": 0.39, "sites": 5}, "above_valence_edge_in_r2scan_ev": {"mean": 0.32, "standard_deviation": 0.48, "sites": 6}, "notes_on_hse06": ["At 1 of the 6 sites a carrier lies mainly on the film's atoms beyond the defect's first neighbours at charge +1, in a trap that the film has anyway or that the defect made."]}, {"charges": "0/−1", "above_valence_edge_in_hse06_ev": {"mean": 2.07, "standard_deviation": 0.61, "sites": 6}, "below_conduction_edge_in_hse06_ev": {"mean": 1.44, "standard_deviation": 0.62, "sites": 6}, "above_valence_edge_by_site_in_hse06_ev": [2.51, 2.3, 1.42, 1.2, 2.33, 2.67], "above_valence_edge_in_r2scan_ev": {"mean": 1.71, "standard_deviation": 0.58, "sites": 6}}, {"charges": "−1/−2", "above_valence_edge_in_hse06_ev": {"mean": 3.69, "standard_deviation": 0.38, "sites": 6}, "below_conduction_edge_in_hse06_ev": {"mean": -0.17, "standard_deviation": 0.33, "sites": 6}, "above_valence_edge_by_site_in_hse06_ev": [4.18, 3.8, 3.12, 3.46, 3.6, 3.97], "above_valence_edge_in_r2scan_ev": {"mean": 2.88, "standard_deviation": 0.39, "sites": 6}, "notes_on_hse06": ["At 4 of the 6 sites it lies above the conduction edge, so charge −2 is at best metastable."]}], "vertical_levels": [{"from_charge": "+1", "to_charge": "0", "above_valence_edge_in_hse06_ev": {"mean": 1.33, "standard_deviation": 0.38, "sites": 5}, "below_conduction_edge_in_hse06_ev": {"mean": 2.16, "standard_deviation": 0.38, "sites": 5}, "above_valence_edge_by_site_in_hse06_ev": [1.52, 1.01, 0.87, null, 1.74, 1.54], "notes_on_hse06": ["At 1 of the 6 sites there is no value, as a carrier lay away from the defect, the orbital nearest the gap wasn't the defect's, the changed state wasn't found on it, or a calculation failed. Any mean leaves such sites out."]}, {"from_charge": "0", "to_charge": "+1", "above_valence_edge_in_hse06_ev": {"mean": 0.18, "standard_deviation": 0.19, "sites": 3}, "below_conduction_edge_in_hse06_ev": {"mean": 3.35, "standard_deviation": 0.34, "sites": 3}, "above_valence_edge_by_site_in_hse06_ev": [0.05, null, null, null, 0.4, 0.08], "notes_on_hse06": ["At 3 of the 6 sites there is no value, as a carrier lay away from the defect, the orbital nearest the gap wasn't the defect's, the changed state wasn't found on it, or a calculation failed. Any mean leaves such sites out."]}, {"from_charge": "0", "to_charge": "−1", "above_valence_edge_in_hse06_ev": {"mean": 2.9, "standard_deviation": 0.71, "sites": 6}, "below_conduction_edge_in_hse06_ev": {"mean": 0.61, "standard_deviation": 0.72, "sites": 6}, "above_valence_edge_by_site_in_hse06_ev": [3.34, 3.06, 2.19, 1.94, 3.11, 3.8], "notes_on_hse06": ["At 1 of the 6 sites it lies within the conduction band."]}, {"from_charge": "−1", "to_charge": "0", "above_valence_edge_in_hse06_ev": {"mean": 1.26, "standard_deviation": 0.57, "sites": 6}, "below_conduction_edge_in_hse06_ev": {"mean": 2.25, "standard_deviation": 0.59, "sites": 6}, "above_valence_edge_by_site_in_hse06_ev": [1.65, 1.51, 0.67, 0.41, 1.54, 1.79]}, {"from_charge": "−1", "to_charge": "−2", "above_valence_edge_in_hse06_ev": {"mean": 4.26, "standard_deviation": 0.12, "sites": 2}, "below_conduction_edge_in_hse06_ev": {"mean": -0.74, "standard_deviation": 0.25, "sites": 2}, "above_valence_edge_by_site_in_hse06_ev": [null, null, 4.34, 4.17, null, null], "notes_on_hse06": ["At 4 of the 6 sites there is no value, as a carrier lay away from the defect, the orbital nearest the gap wasn't the defect's, the changed state wasn't found on it, or a calculation failed. Any mean leaves such sites out.", "At 2 of the 6 sites it lies within the conduction band."]}, {"from_charge": "−2", "to_charge": "−1", "above_valence_edge_in_hse06_ev": {"mean": 2.66, "standard_deviation": 0.43, "sites": 6}, "below_conduction_edge_in_hse06_ev": {"mean": 0.85, "standard_deviation": 0.34, "sites": 6}, "above_valence_edge_by_site_in_hse06_ev": [3.24, 2.75, 1.95, 2.68, 2.53, 2.83]}], "u_by_charge_in_hse06_ev": {"0": {"mean": 1.67, "standard_deviation": 0.37, "sites": 5}, "−1": {"mean": 1.62, "standard_deviation": 0.36, "sites": 6}}, "states_in_hse06": [{"charge": "+1", "sites_by_where_its_carriers_lie": {"on or beside the defect": 5, "some trapped elsewhere in the film": 1}, "sites_where_it_is_the_lowest_of_the_charges_tried_somewhere_in_the_gap": 6, "sites_by_unpaired_electrons": {"4": 6}, "sites_by_element_with_most_spin": {"Fe": 6}, "sites_with_a_new_bond_between_anions": {"N–N": 1}, "the_guests_spin_and_bonds_are_of": "the 5 of these sites with no carrier elsewhere", "spin_on_the_added_Fe_where_the_state_has_unpaired_electrons": {"mean": 3.6, "standard_deviation": 0.16, "sites": 5}, "bonds_of_the_added_Fe": {"N": {"mean_number": 4.4, "mean_length_angstrom": 1.96}}, "formation_energy_in_r2scan_ev": {"mean": 2.89, "standard_deviation": 0.34, "sites": 6}}, {"charge": "0", "sites_by_where_its_carriers_lie": {"on or beside the defect": 6}, "sites_where_it_is_the_lowest_of_the_charges_tried_somewhere_in_the_gap": 6, "sites_by_unpaired_electrons": {"5": 6}, "sites_by_element_with_most_spin": {"Fe": 6}, "spin_on_the_added_Fe_where_the_state_has_unpaired_electrons": {"mean": 4.04, "standard_deviation": 0.02, "sites": 6}, "bonds_of_the_added_Fe": {"N": {"mean_number": 4.2, "mean_length_angstrom": 2.01}}, "formation_energy_in_r2scan_ev": {"mean": 3.21, "standard_deviation": 0.39, "sites": 6}}, {"charge": "−1", "sites_by_where_its_carriers_lie": {"on or beside the defect": 6}, "sites_where_it_is_the_lowest_of_the_charges_tried_somewhere_in_the_gap": 6, "sites_by_unpaired_electrons": {"4": 6}, "sites_by_element_with_most_spin": {"Fe": 6}, "spin_on_the_added_Fe_where_the_state_has_unpaired_electrons": {"mean": 3.57, "standard_deviation": 0.04, "sites": 6}, "bonds_of_the_added_Fe": {"N": {"mean_number": 3.8, "mean_length_angstrom": 2.06}, "Al": {"mean_number": 0.2, "mean_length_angstrom": 2.66}}, "formation_energy_in_r2scan_ev": {"mean": 4.92, "standard_deviation": 0.96, "sites": 6}}, {"charge": "−2", "sites_by_where_its_carriers_lie": {"on or beside the defect": 6}, "sites_where_it_is_the_lowest_of_the_charges_tried_somewhere_in_the_gap": 2, "sites_by_unpaired_electrons": {"3": 6}, "sites_by_element_with_most_spin": {"Fe": 6}, "spin_on_the_added_Fe_where_the_state_has_unpaired_electrons": {"mean": 3.11, "standard_deviation": 0.17, "sites": 6}, "bonds_of_the_added_Fe": {"N": {"mean_number": 3.3, "mean_length_angstrom": 2.06}, "Al": {"mean_number": 1.0, "mean_length_angstrom": 2.55}}, "formation_energy_in_r2scan_ev": {"mean": 7.8, "standard_deviation": 1.3, "sites": 6}}], "film": {"cells": 6, "atoms_in_a_cell": {"Al": 54, "N": 54}, "atoms_of_all_its_cells_by_number_of_bonds_in_r2scan": {"Al": {"3": 6, "4": 301, "5": 17}, "N": {"3": 14, "4": 291, "5": 19}}, "density_in_r2scan_rvv10_g_per_cm3": 3.12, "static_dielectric_constant_in_r2scan": 9.81, "electronic_dielectric_constant_in_r2scan": 4.37, "gap_in_hse06_ev": 3.52, "gap_in_r2scan_ev": 2.77, "cells_found_to_trap_one_hole_stably_with_nothing_added_in_hse06": "6 of 6", "level_of_that_hole_above_valence_edge_in_hse06_ev": {"mean": 0.6, "standard_deviation": 0.09, "sites": 6}, "cells_found_to_trap_one_electron_stably_with_nothing_added_in_hse06": "5 of 6", "level_of_that_electron_above_valence_edge_in_hse06_ev": {"mean": 3.32, "standard_deviation": 0.23, "sites": 6}}, "run_times": ["a batch of r²SCAN relaxations in our DFT code, 96 runs (108 atoms): 9 to 538 s each on 16 vCPUs (AMD EPYC).", "a batch of r²SCAN single points in our DFT code, 6 runs (108 atoms): 7 to 10 s each on 16 vCPUs (AMD EPYC).", "a batch of HSE06 relaxations in our DFT code, 37 runs (108 atoms): 36 to 868 s each on 16 vCPUs (AMD EPYC).", "a batch of HSE06 single points in our DFT code, 12 runs (108 atoms): 16 to 1,057 s each on 16 vCPUs (AMD EPYC, Intel Xeon).", "a further HSE06 relaxation in our DFT code, 2 runs (108 atoms): 612 to 623 s each on 16 vCPUs (Intel Xeon).", "a further r²SCAN relaxation in our DFT code (108 atoms): 40 s on 16 vCPUs (Intel Xeon)."]}